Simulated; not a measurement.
{"formula": "GaSn", "space_group": "Pmmn", "property": "Mössbauer parameters", "of": {"nucleus": "119Sn"}, "method": {"name": "r²SCAN", "program": "dft", "known_error": "In our tests its isomer shifts missed 27 measured ones by 0.12 mm/s on average, and its splittings were typically a quarter off, and too large for tin(II)."}, "notes": ["The parameters are for atoms at rest. Velocities are for the γ ray of 23.87 keV. The splitting has the sign of eQVzz, for the excited level's tabulated quadrupole moment Q of −132 mb (Stone, IAEA, INDC(NDS)-0833, 2021).", "The isomer shift is against CaSnO₃ or SnO₂, from the density at the nucleus by a straight line that is fitted to the measured shifts of 27 sites. How well it ranks similar crystals hasn't been tested.", "Spin–orbit coupling is left out, which can move the gradients at and beside Sn. In our tests it moved some heavy elements' by next to nothing, and Bi's in Bi₂Se₃ by over half.", "The remaining notes are on the crystal's structure and ground state.", "r²SCAN puts grey tin, the reference for Sn, about 0.1 eV per atom too far below white tin, the metal (against the real difference in Mehl et al., arXiv:2010.07168). So a metal's formation energy can be about 0.1 eV too high for each Sn atom, as our fit to measured intermetallics also finds, with a wide scatter. That changes its energy above the hull only where elemental Sn is a competing phase."], "structure": {"origin_choice": 2, "cell": {"a": 3.421, "b": 3.893, "c": 7.023}, "sites": [["Ga", "2a", 0.25, 0.25, 0.103], ["Sn", "2a", 0.25, 0.25, 0.6861]], "relaxed_in": "r²SCAN", "starting_structure": "a calculated one from the Alexandria database"}, "values": {"sites": {"Sn": {"isomer_shift_mm_per_s": 2.9, "quadrupole_splitting_mm_per_s": 0.29, "Vzz_1e21_V_per_m2": -3.36, "asymmetry": 0.38, "Vzz_axis": "along c (towards a neighbouring Ga)"}}}, "ground_state": {"method": "r²SCAN", "program": "dft", "energy_above_hull_meV_per_atom": 197, "magnetic_order": "none"}, "notes_on_the_results": {"notes": ["By Löwdin's projections, Sn's valence shell holds 1.60 s and 2.20 p electrons, of which the p orbital along the axis of Vzz holds 0.77 electrons, and the two across it 0.71 each on average. These counts move charge from anions to cations, so they compare only between sites with like neighbours, and to about 0.03 electron. In our tests an imbalance of under 0.2 electron followed the gradient poorly. In a few test crystals an s electron was worth about +3.6 mm/s of shift, and a p electron −0.4."]}, "run_times": {"this_property": ["r²SCAN single point with electric field gradients, 2 runs (4 atoms): 10 s (4,080 k-points) and 24 s (10,626 k-points) on 16 vCPUs (Intel Xeon).", "r²SCAN single point (4 atoms, 2,310 k-points): 48 s on 4 vCPUs (Intel Xeon).", "Together these used 12 vCPU-minutes."]}}